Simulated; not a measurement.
{"material": "Sr on AlGaN₂(000-1)", "family": "contacts to nitride semiconductors", "design": {"semiconductor": "AlGaN2", "face": "(000-1)", "contact": "Sr"}, "name": "Sr on AlGaN₂(000-1)", "semiconductor": "AlGaN2", "semiconductor_face": "(000-1)", "contact": "Sr", "contact_structure": "fcc", "contact_space_group": "Fm-3m", "spin": "none, so any magnetic order is left out", "terminating_element": null, "segregated_element": null, "method": "Periodic cells of alternating semiconductor and contact, each with two interfaces and its own orientation of the contact, which takes the strain. The learned potential PET-MAD chose each cell's endings and arrangement. Our DFT code then relaxed all but the semiconductor's middle in r²SCAN (PAW, 480 eV). A barrier joins r²SCAN's Fermi level to the bulk's HSE06 band edges through the electrostatic potential in that middle, with spin–orbit coupling in the valence edge. It is the named face's, and the interface energy is the mean of that face's and the opposite one's. The interface energy is against the bulk semiconductor and the strained contact, whose strain energy is the learned potential's, at the chemical potentials given, which are in the middle of any range that is left free, and against the pure element for any added atoms. That with no reservoir has each cell at the potentials that favour it least, of those that the two crystals allow with the difference between the two mixed elements held as given. A relaxation has settled once its forces are under 0.12 eV/Å and the next step promises under 0.03 eV, or once they are under 0.35 eV/Å and two steps have gained under 0.03 eV.", "check_against_measurements": {"summary": "This method failed its comparison with measurements on such contacts. Against published electron barriers of 13 contacts on GaN and AlN, it was 1.16 eV off (root mean square), though studies of n-type and p-type layers differ by more than that among themselves. Within one study, the difference between two contacts was 1.00 eV off, which is worse than the 0.42 eV of predicting none. AlGaN₂, BN, most compounds and interface energies are unchecked. That comparison came before the search was made to favour stoichiometric faces, and a rerun of most of its cases was still worse than predicting none. The calculated gaps of GaN and AlN are 3.15 and 5.61 eV, against a measured 3.43 (Liu et al., MRS Proceedings) and 6.02 (Physical Review B 82, 075208, 2010). So these values are this method's, and aren't known to be a real contact's.", "properties": {}}, "notes": ["across this face the ordered alloy is a stack of pure planes, and each face is tried with only three of its four endings, so which parent compound's layer the contact meets, and a surplus of up to a plane, needn't be a preference", "on this polar face the barrier is rough, as the potential's slope in the semiconductor's middle is followed in a straight line to the face", "every interface is clean and at 0 K; the search lets the outer 3 to 4 Å of each crystal mix, which for a reactive metal can take up most or all of the contact, as that may be only 11 Å thick", "the search is short and can miss the lowest arrangement, and the barriers have no image lowering or band bending", "the k-mesh is shifted to leave out the zone's centre, so states at a band's very edge aren't sampled; a negative barrier means that the Fermi level lies in the band, and its size is rough", "VASP supplied the band edges' small steps from the k-mesh to the true extrema, and the spin–orbit shift", "the two mixed elements' chemical potentials differ as the energies of formation of AlN and GaN do, or as nearly as the contact allows", "in choosing the cells, any more or less N than a stoichiometric face has was priced at whichever end of the semiconductor's range of chemical potentials favours it least", "AlGaN₂ is an ordered crystal, which stands for the alloy with equal parts", "the search could add or remove outer atoms, so the element that meets the contact needn't be the one that usually ends this face"], "caution": "Some of these results are doubtful; see the notes after them.", "electron_barrier_eV": 2.62, "hole_barrier_eV": 1.57, "hse06_band_gap_eV": 4.18, "interface_energy_J_per_m2": 0.37, "interface_energy_with_no_reservoir_J_per_m2": 0.62, "values_are": "means over the cells", "cells_without_a_result": 0, "barrier_standard_error_eV": 0.19, "barrier_standard_error_is": "from the 0.27 eV by which such a contact's cells usually scatter", "chemical_potentials_against_the_elements_eV": {"Al": -2.6, "Ga": -0.65, "N": -0.65, "Sr": 0.0}, "cells": [{"contact_face": "(111)", "contact_strains_percent": [-3.5, -3.5], "area_angstrom2": 60.0, "formula": "Al28Ga30N60Sr20", "electron_barrier_eV": 2.63, "hole_barrier_eV": 1.55, "interface_energy_J_per_m2": 0.35, "rough_electron_barrier_at_the_opposite_face_eV": 0.35, "k_mesh": [4, 4, 1], "largest_force_eV_per_angstrom": 0.315, "relaxation_settled": true, "thickest_mixed_layer_angstrom": 2.7, "contact_atoms": 20, "contact_atoms_over_3.6_angstrom_from_the_semiconductors": 5, "structure_from_the_learned_potential": {"lattice_angstrom": [[6.291, 5.448, 0.0], [-7.864, 2.724, 0.0], [0.068, 2.701, 37.645]], "species": ["N", "Ga", "Sr", "N", "Sr", "N", "Sr", "Sr", "Ga", "Ga", "N", "N", "N", "N", "N", "N", "N", "Ga", "Ga", "Ga", "Ga", "Ga", "Al", "Al", "Al", "Al", "Al", "Al", "Al", "N", "N", "N", "N", "N", "N", "N", "Ga", "Ga", "Ga", "Ga", "Ga", "Ga", "Ga", "N", "N", "N", "N", "N", "N", "N", "Al", "Al", "Al", "Al", "Al", "Al", "Al", "N", "N", "N", "N", "N", "N", "N", "Ga", "Ga", "Ga", "Ga", "Ga", "Ga", "Ga", "N", "N", "N", "N", "N", "N", "N", "Al", "Al", "Al", "Al", "Al", "Al", "Al", "N", "N", "N", "N", "N", "N", "N", "Ga", "Ga", "Ga", "Ga", "Ga", "Ga", "Ga", "N", "N", "N", "N", "N", "N", "N", "Al", "Al", "Al", "Al", "Al", "Al", "Al", "N", "N", "N", "N", "N", "N", "N", "Sr", "Sr", "Sr", "Sr", "Ga", "N", "Sr", "Sr", "Sr", "Sr", "Sr", "Sr", "Sr", "Sr", "Sr", "Sr", "Sr", "Sr"], "cartesian_positions_angstrom": [[-4.247, 2.56, -12.852], [-1.027, 5.669, -12.017], [-4.87, 1.821, -10.619], [-1.141, 5.96, -10.066], [-0.534, 0.061, -10.703], [1.624, 1.204, -10.161], [-3.74, 4.946, -10.692], [0.484, 3.54, -10.173], [-1.539, 6.269, -8.164], [-6.29, 3.686, -8.209], [-4.749, 2.762, -7.326], [-0.021, 5.453, -7.24], [-1.561, 8.144, -7.448], [-3.129, 5.432, -7.406], [3.2, 5.435, -7.186], [-1.609, 2.702, -7.162], [1.629, 2.703, -7.299], [1.608, 6.347, -7.415], [-3.099, 3.545, -8.094], [3.154, 3.741, -8.212], [-1.626, 0.952, -8.004], [-0.0, 3.589, -7.187], [-4.728, 2.798, -5.384], [-3.139, 5.446, -5.481], [-1.647, 2.686, -5.284], [-0.041, 5.507, -5.289], [-0.003, 0.004, -5.483], [1.659, 2.669, -5.374], [3.194, 5.406, -5.316], [-6.31, 3.614, -4.825], [3.166, 3.599, -4.811], [-3.164, 3.655, -4.8], [-1.603, 6.38, -4.839], [-1.558, 0.893, -4.795], [0.014, 3.63, -4.901], [1.582, 6.382, -4.87], [-6.291, 3.632, -2.846], [3.145, 3.632, -2.846], [-3.145, 3.632, -2.846], [-1.573, 6.356, -2.846], [-1.573, 0.908, -2.846], [0.0, 3.632, -2.846], [1.573, 6.356, -2.846], [-4.718, 2.724, -2.178], [-3.145, 5.448, -2.178], [-1.573, 2.724, -2.178], [0.0, 5.448, -2.178], [0.0, 0.0, -2.178], [1.573, 2.724, -2.178], [3.145, 5.448, -2.178], [-4.718, 2.724, -0.286], [-3.145, 5.448, -0.286], [-1.573, 2.724, -0.286], [0.0, 5.448, -0.286], [0.0, 0.0, -0.286], [1.573, 2.724, -0.286], [3.145, 5.448, -0.286], [-6.291, 3.632, 0.286], [3.145, 3.632, 0.286], [-3.145, 3.632, 0.286], [-1.573, 6.356, 0.286], [-1.573, 0.908, 0.286], [0.0, 3.632, 0.286], [1.573, 6.356, 0.286], [-6.291, 3.632, 2.252], [3.145, 3.632, 2.252], [-3.145, 3.632, 2.252], [-1.573, 6.356, 2.252], [-1.573, 0.908, 2.252], [0.0, 3.632, 2.252], [1.573, 6.356, 2.252], [-4.718, 2.724, 2.919], [-3.145, 5.448, 2.919], [-1.573, 2.724, 2.919], [0.0, 5.448, 2.919], [0.0, 0.0, 2.919], [1.573, 2.724, 2.919], [3.145, 5.448, 2.919], [-4.72, 2.723, 4.821], [-3.145, 5.443, 4.814], [-1.576, 2.719, 4.821], [-0.003, 5.449, 4.814], [-0.005, -0.004, 4.814], [1.57, 2.724, 4.813], [3.141, 5.448, 4.821], [-6.3, 3.631, 5.38], [3.144, 3.625, 5.38], [-3.147, 3.632, 5.394], [-1.577, 6.353, 5.395], [-1.574, 0.9, 5.392], [-0.003, 3.633, 5.382], [1.563, 6.354, 5.392], [-6.296, 3.625, 7.336], [3.152, 3.632, 7.337], [-0.006, 3.637, 7.337], [-1.575, 6.354, 7.361], [1.552, 6.358, 7.363], [-3.138, 3.646, 7.365], [-1.567, 0.891, 7.364], [-4.722, 2.739, 7.982], [3.129, 5.441, 7.977], [-1.563, 2.716, 7.977], [-1.554, 8.16, 8.035], [-3.149, 5.47, 8.038], [-0.021, 5.435, 8.035], [1.571, 2.724, 7.984], [-1.556, 2.666, 9.865], [3.088, 5.47, 9.865], [-4.668, 2.764, 9.872], [1.572, 2.72, 9.849], [-7.825, 2.736, 9.944], [-3.167, 5.479, 9.948], [-0.015, 5.412, 9.946], [-1.582, 0.877, 10.441], [-3.108, 3.644, 10.444], [1.545, 6.378, 10.445], [-0.009, 3.597, 10.586], [-6.25, 3.64, 10.586], [3.118, 3.664, 10.579], [-1.571, 6.36, 10.703], [-1.905, 4.043, 12.462], [0.542, 7.204, 12.449], [4.499, 5.038, 12.442], [1.59, 2.77, 12.599], [-3.169, 1.699, 14.538], [1.568, 2.682, 15.038], [2.208, 4.725, 16.154], [-1.619, 6.125, 16.62], [-0.548, 2.097, 16.012], [-4.859, 3.743, 16.011], [0.076, 4.689, 20.324], [-3.898, 6.114, 20.242], [-3.051, 2.045, 19.274], [-6.969, 3.294, 19.772], [-1.99, 5.683, 24.032], [1.963, 4.068, 24.298], [1.428, 8.716, 23.554], [5.165, 6.819, 23.106]]}, "structure_relaxed_in_r2scan": {"lattice_angstrom": [[6.291, 5.448, 0.0], [-7.864, 2.724, 0.0], [-0.044, 2.7, 37.729]], "species": ["N", "Ga", "Sr", "N", "Sr", "N", "Sr", "Sr", "Ga", "Ga", "N", "N", "N", "N", "N", "N", "N", "Ga", "Ga", "Ga", "Ga", "Ga", "Al", "Al", "Al", "Al", "Al", "Al", "Al", "N", "N", "N", "N", "N", "N", "N", "Ga", "Ga", "Ga", "Ga", "Ga", "Ga", "Ga", "N", "N", "N", "N", "N", "N", "N", "Al", "Al", "Al", "Al", "Al", "Al", "Al", "N", "N", "N", "N", "N", "N", "N", "Ga", "Ga", "Ga", "Ga", "Ga", "Ga", "Ga", "N", "N", "N", "N", "N", "N", "N", "Al", "Al", "Al", "Al", "Al", "Al", "Al", "N", "N", "N", "N", "N", "N", "N", "Ga", "Ga", "Ga", "Ga", "Ga", "Ga", "Ga", "N", "N", "N", "N", "N", "N", "N", "Al", "Al", "Al", "Al", "Al", "Al", "Al", "N", "N", "N", "N", "N", "N", "N", "Sr", "Sr", "Sr", "Sr", "Ga", "N", "Sr", "Sr", "Sr", "Sr", "Sr", "Sr", "Sr", "Sr", "Sr", "Sr", "Sr", "Sr"], "cartesian_positions_angstrom": [[-4.177, 2.499, -12.811], [-0.994, 5.625, -11.964], [-4.778, 1.79, -10.566], [-1.174, 5.985, -10.075], [-0.461, 0.085, -10.776], [1.673, 1.199, -10.118], [-3.815, 4.952, -10.752], [0.497, 3.454, -10.139], [-1.555, 6.288, -8.17], [-6.289, 3.681, -8.193], [-4.754, 2.756, -7.316], [-0.028, 5.466, -7.226], [-1.55, 8.143, -7.436], [-3.146, 5.441, -7.402], [3.208, 5.46, -7.193], [-1.628, 2.702, -7.168], [1.611, 2.725, -7.287], [1.605, 6.35, -7.417], [-3.107, 3.568, -8.146], [3.153, 3.756, -8.197], [-1.607, 0.968, -8.104], [-0.025, 3.599, -7.2], [-4.729, 2.784, -5.396], [-3.139, 5.45, -5.494], [-1.652, 2.678, -5.304], [-0.043, 5.508, -5.293], [0.003, 0.001, -5.505], [1.653, 2.685, -5.376], [3.203, 5.412, -5.331], [-6.306, 3.623, -4.822], [3.172, 3.61, -4.803], [-3.168, 3.655, -4.804], [-1.604, 6.38, -4.826], [-1.546, 0.886, -4.788], [0.005, 3.633, -4.875], [1.586, 6.372, -4.848], [-6.291, 3.632, -2.846], [3.145, 3.632, -2.846], [-3.145, 3.632, -2.846], [-1.573, 6.356, -2.846], [-1.573, 0.908, -2.846], [0.0, 3.632, -2.846], [1.573, 6.356, -2.846], [-4.718, 2.724, -2.178], [-3.145, 5.448, -2.178], [-1.573, 2.724, -2.178], [0.0, 5.448, -2.178], [0.0, 0.0, -2.178], [1.573, 2.724, -2.178], [3.145, 5.448, -2.178], [-4.718, 2.724, -0.286], [-3.145, 5.448, -0.286], [-1.573, 2.724, -0.286], [0.0, 5.448, -0.286], [0.0, 0.0, -0.286], [1.573, 2.724, -0.286], [3.145, 5.448, -0.286], [-6.291, 3.632, 0.286], [3.145, 3.632, 0.286], [-3.145, 3.632, 0.286], [-1.573, 6.356, 0.286], [-1.573, 0.908, 0.286], [0.0, 3.632, 0.286], [1.573, 6.356, 0.286], [-6.291, 3.632, 2.252], [3.145, 3.632, 2.252], [-3.145, 3.632, 2.252], [-1.573, 6.356, 2.252], [-1.573, 0.908, 2.252], [0.0, 3.632, 2.252], [1.573, 6.356, 2.252], [-4.718, 2.724, 2.919], [-3.145, 5.448, 2.919], [-1.573, 2.724, 2.919], [0.0, 5.448, 2.919], [0.0, 0.0, 2.919], [1.573, 2.724, 2.919], [3.145, 5.448, 2.919], [-4.715, 2.724, 4.823], [-3.143, 5.446, 4.816], [-1.572, 2.72, 4.823], [0.001, 5.45, 4.816], [-0.001, -0.002, 4.816], [1.574, 2.723, 4.814], [3.144, 5.449, 4.823], [-6.293, 3.632, 5.373], [3.147, 3.628, 5.374], [-3.141, 3.636, 5.384], [-1.572, 6.355, 5.384], [-1.57, 0.902, 5.384], [0.004, 3.634, 5.373], [1.568, 6.356, 5.385], [-6.289, 3.626, 7.335], [3.152, 3.632, 7.337], [-0.001, 3.633, 7.334], [-1.571, 6.354, 7.354], [1.556, 6.358, 7.362], [-3.132, 3.645, 7.361], [-1.565, 0.889, 7.361], [-4.714, 2.738, 7.975], [3.133, 5.441, 7.975], [-1.558, 2.713, 7.973], [-1.55, 8.16, 8.021], [-3.144, 5.469, 8.023], [-0.018, 5.433, 8.022], [1.575, 2.722, 7.983], [-1.556, 2.657, 9.866], [3.086, 5.469, 9.871], [-4.666, 2.764, 9.87], [1.575, 2.719, 9.855], [-7.825, 2.737, 9.931], [-3.169, 5.47, 9.934], [-0.008, 5.407, 9.933], [-1.578, 0.868, 10.432], [-3.103, 3.641, 10.429], [1.543, 6.38, 10.432], [-0.008, 3.594, 10.577], [-6.252, 3.639, 10.577], [3.124, 3.656, 10.574], [-1.57, 6.355, 10.684], [-1.883, 4.079, 12.435], [0.487, 7.205, 12.414], [4.527, 4.983, 12.417], [1.59, 2.761, 12.633], [-3.189, 1.71, 14.495], [1.527, 2.668, 15.083], [2.246, 4.658, 16.186], [-1.512, 6.148, 16.57], [-0.548, 2.098, 16.055], [-4.832, 3.816, 16.028], [0.112, 4.711, 20.38], [-3.867, 6.126, 20.198], [-3.078, 2.026, 19.298], [-6.893, 3.44, 19.772], [-2.066, 5.683, 24.058], [1.971, 3.965, 24.173], [1.428, 8.646, 23.66], [5.157, 6.815, 23.064]]}}, {"contact_face": "(111)", "contact_strains_percent": [-3.5, -3.5], "area_angstrom2": 60.0, "formula": "Al28Ga28N60Sr20", "electron_barrier_eV": 2.6, "hole_barrier_eV": 1.58, "interface_energy_J_per_m2": 0.38, "rough_electron_barrier_at_the_opposite_face_eV": 0.8, "depth_of_the_deepest_atom_whose_bonding_differs_from_the_bulks_angstrom": 5.2, "k_mesh": [4, 4, 1], "largest_force_eV_per_angstrom": 0.231, "relaxation_settled": false, "thickest_mixed_layer_angstrom": 2.1, "contact_atoms": 20, "contact_atoms_over_3.6_angstrom_from_the_semiconductors": 8, "structure_from_the_learned_potential": {"lattice_angstrom": [[6.291, 5.448, 0.0], [-7.864, 2.724, 0.0], [0.913, -0.63, 37.404]], "species": ["N", "N", "N", "Sr", "Sr", "N", "Sr", "Sr", "Ga", "Ga", "N", "N", "N", "N", "N", "N", "N", "Ga", "Ga", "Ga", "Ga", "Ga", "Al", "Al", "Al", "Al", "Al", "Al", "Al", "N", "N", "N", "N", "N", "N", "N", "Ga", "Ga", "Ga", "Ga", "Ga", "Ga", "Ga", "N", "N", "N", "N", "N", "N", "N", "Al", "Al", "Al", "Al", "Al", "Al", "Al", "N", "N", "N", "N", "N", "N", "N", "Ga", "Ga", "Ga", "Ga", "Ga", "Ga", "Ga", "N", "N", "N", "N", "N", "N", "N", "Al", "Al", "Al", "Al", "Al", "Al", "Al", "N", "N", "N", "N", "N", "N", "N", "Ga", "Ga", "Ga", "Ga", "Ga", "Ga", "Ga", "N", "N", "N", "N", "N", "N", "N", "Al", "Al", "Al", "Al", "Al", "Al", "Al", "N", "N", "N", "N", "N", "N", "N", "Sr", "Sr", "Sr", "Sr", "Sr", "Sr", "Sr", "Sr", "Sr", "Sr", "Sr", "Sr", "Sr", "Sr", "Sr", "Sr"], "cartesian_positions_angstrom": [[-1.781, 2.278, -12.761], [1.126, 5.045, -12.548], [-2.701, 6.318, -10.305], [-0.515, 0.509, -10.975], [-1.16, 4.396, -10.922], [-6.078, 3.695, -10.115], [-4.764, 1.595, -10.514], [2.74, 3.164, -10.653], [-1.84, 6.442, -8.597], [-6.378, 3.655, -8.234], [0.061, 5.438, -9.009], [-1.543, 2.839, -7.247], [-7.962, 2.698, -7.532], [3.048, 5.546, -7.269], [1.504, 2.752, -7.349], [-4.854, 2.664, -7.314], [-3.116, 5.443, -7.325], [-1.74, 1.064, -8.236], [-0.029, 3.984, -7.624], [-3.231, 3.578, -7.64], [1.158, 6.158, -7.488], [3.135, 3.69, -7.431], [-4.775, 2.73, -5.364], [-3.08, 5.45, -5.374], [-1.562, 2.711, -5.351], [0.032, 5.438, -5.317], [-0.02, -0.026, -5.559], [1.53, 2.683, -5.39], [3.156, 5.51, -5.353], [-6.338, 3.616, -4.852], [3.147, 3.628, -4.913], [-3.164, 3.63, -4.854], [-1.552, 6.365, -4.835], [-1.548, 0.898, -4.843], [0.0, 3.61, -4.782], [1.596, 6.387, -4.764], [-6.291, 3.632, -2.846], [3.145, 3.632, -2.846], [-3.145, 3.632, -2.846], [-1.573, 6.356, -2.846], [-1.573, 0.908, -2.846], [0.0, 3.632, -2.846], [1.573, 6.356, -2.846], [-4.718, 2.724, -2.178], [-3.145, 5.448, -2.178], [-1.573, 2.724, -2.178], [0.0, 5.448, -2.178], [0.0, 0.0, -2.178], [1.573, 2.724, -2.178], [3.145, 5.448, -2.178], [-4.718, 2.724, -0.286], [-3.145, 5.448, -0.286], [-1.573, 2.724, -0.286], [0.0, 5.448, -0.286], [0.0, 0.0, -0.286], [1.573, 2.724, -0.286], [3.145, 5.448, -0.286], [-6.291, 3.632, 0.286], [3.145, 3.632, 0.286], [-3.145, 3.632, 0.286], [-1.573, 6.356, 0.286], [-1.573, 0.908, 0.286], [0.0, 3.632, 0.286], [1.573, 6.356, 0.286], [-6.291, 3.632, 2.252], [3.145, 3.632, 2.252], [-3.145, 3.632, 2.252], [-1.573, 6.356, 2.252], [-1.573, 0.908, 2.252], [0.0, 3.632, 2.252], [1.573, 6.356, 2.252], [-4.718, 2.724, 2.919], [-3.145, 5.448, 2.919], [-1.573, 2.724, 2.919], [0.0, 5.448, 2.919], [0.0, 0.0, 2.919], [1.573, 2.724, 2.919], [3.145, 5.448, 2.919], [-4.717, 2.724, 4.81], [-3.146, 5.451, 4.816], [-1.568, 2.723, 4.81], [-0.002, 5.447, 4.81], [-0.0, -0.002, 4.816], [1.574, 2.728, 4.81], [3.149, 5.448, 4.816], [-6.29, 3.636, 5.38], [3.141, 3.632, 5.394], [-3.142, 3.63, 5.38], [-1.57, 6.352, 5.394], [-1.57, 0.912, 5.394], [0.0, 3.632, 5.398], [1.57, 6.354, 5.38], [-6.301, 3.64, 7.331], [1.572, 6.344, 7.332], [-3.134, 3.638, 7.331], [0.0, 3.633, 7.361], [-1.562, 0.922, 7.362], [-1.566, 6.342, 7.362], [3.13, 3.635, 7.362], [-4.718, 2.725, 7.967], [3.148, 5.463, 7.994], [-1.562, 8.164, 7.994], [-3.159, 5.444, 7.994], [-1.574, 2.747, 8.044], [1.555, 2.714, 8.044], [0.018, 5.44, 8.045], [-4.716, 2.726, 9.814], [-1.56, 8.108, 9.88], [3.198, 5.493, 9.879], [-3.207, 5.472, 9.879], [1.572, 2.688, 9.942], [0.036, 5.466, 9.943], [-1.602, 2.749, 9.943], [3.119, 3.662, 10.473], [-1.534, 0.92, 10.473], [-1.584, 6.32, 10.475], [1.61, 6.376, 10.587], [-6.292, 3.593, 10.587], [-3.179, 3.656, 10.587], [0.002, 3.634, 10.727], [-1.768, 4.998, 12.45], [-0.289, 1.429, 12.442], [2.054, 4.484, 12.442], [-4.717, 2.728, 12.544], [-3.95, 4.996, 16.334], [0.007, 3.629, 16.346], [-0.768, 7.672, 16.347], [3.183, 6.377, 16.304], [-4.718, 2.714, 19.892], [-0.788, 1.355, 19.822], [-1.588, 5.436, 19.902], [2.36, 4.097, 19.772], [0.755, 5.883, 23.406], [4.311, 4.978, 23.722], [-2.348, 3.126, 23.423], [1.305, 2.238, 23.595]]}, "structure_relaxed_in_r2scan": {"lattice_angstrom": [[6.291, 5.448, 0.0], [-7.864, 2.724, 0.0], [1.04, -0.711, 37.458]], "species": ["N", "N", "N", "Sr", "Sr", "N", "Sr", "Sr", "Ga", "Ga", "N", "N", "N", "N", "N", "N", "N", "Ga", "Ga", "Ga", "Ga", "Ga", "Al", "Al", "Al", "Al", "Al", "Al", "Al", "N", "N", "N", "N", "N", "N", "N", "Ga", "Ga", "Ga", "Ga", "Ga", "Ga", "Ga", "N", "N", "N", "N", "N", "N", "N", "Al", "Al", "Al", "Al", "Al", "Al", "Al", "N", "N", "N", "N", "N", "N", "N", "Ga", "Ga", "Ga", "Ga", "Ga", "Ga", "Ga", "N", "N", "N", "N", "N", "N", "N", "Al", "Al", "Al", "Al", "Al", "Al", "Al", "N", "N", "N", "N", "N", "N", "N", "Ga", "Ga", "Ga", "Ga", "Ga", "Ga", "Ga", "N", "N", "N", "N", "N", "N", "N", "Al", "Al", "Al", "Al", "Al", "Al", "Al", "N", "N", "N", "N", "N", "N", "N", "Sr", "Sr", "Sr", "Sr", "Sr", "Sr", "Sr", "Sr", "Sr", "Sr", "Sr", "Sr", "Sr", "Sr", "Sr", "Sr"], "cartesian_positions_angstrom": [[-1.868, 2.282, -12.751], [1.017, 5.076, -12.562], [-2.898, 6.352, -10.109], [-0.599, 0.47, -11.012], [-1.286, 4.449, -10.996], [-6.186, 3.654, -10.1], [-4.818, 1.619, -10.624], [2.649, 3.072, -10.84], [-1.851, 6.432, -8.516], [-6.394, 3.647, -8.23], [-0.028, 5.473, -8.998], [-1.532, 2.863, -7.214], [-7.968, 2.701, -7.48], [3.033, 5.532, -7.279], [1.521, 2.78, -7.369], [-4.855, 2.663, -7.311], [-3.12, 5.406, -7.279], [-1.735, 1.081, -8.188], [-0.032, 3.97, -7.681], [-3.218, 3.558, -7.819], [1.156, 6.175, -7.529], [3.181, 3.685, -7.614], [-4.76, 2.737, -5.385], [-3.102, 5.437, -5.378], [-1.569, 2.724, -5.345], [0.028, 5.442, -5.3], [-0.022, -0.017, -5.544], [1.552, 2.704, -5.414], [3.152, 5.489, -5.37], [-6.329, 3.628, -4.85], [3.148, 3.632, -4.86], [-3.163, 3.627, -4.813], [-1.559, 6.364, -4.825], [-1.558, 0.903, -4.829], [0.011, 3.616, -4.775], [1.596, 6.386, -4.762], [-6.291, 3.632, -2.846], [3.145, 3.632, -2.846], [-3.145, 3.632, -2.846], [-1.573, 6.356, -2.846], [-1.573, 0.908, -2.846], [0.0, 3.632, -2.846], [1.573, 6.356, -2.846], [-4.718, 2.724, -2.178], [-3.145, 5.448, -2.178], [-1.573, 2.724, -2.178], [0.0, 5.448, -2.178], [0.0, 0.0, -2.178], [1.573, 2.724, -2.178], [3.145, 5.448, -2.178], [-4.718, 2.724, -0.286], [-3.145, 5.448, -0.286], [-1.573, 2.724, -0.286], [0.0, 5.448, -0.286], [0.0, 0.0, -0.286], [1.573, 2.724, -0.286], [3.145, 5.448, -0.286], [-6.291, 3.632, 0.286], [3.145, 3.632, 0.286], [-3.145, 3.632, 0.286], [-1.573, 6.356, 0.286], [-1.573, 0.908, 0.286], [0.0, 3.632, 0.286], [1.573, 6.356, 0.286], [-6.291, 3.632, 2.252], [3.145, 3.632, 2.252], [-3.145, 3.632, 2.252], [-1.573, 6.356, 2.252], [-1.573, 0.908, 2.252], [0.0, 3.632, 2.252], [1.573, 6.356, 2.252], [-4.718, 2.724, 2.919], [-3.145, 5.448, 2.919], [-1.573, 2.724, 2.919], [0.0, 5.448, 2.919], [0.0, 0.0, 2.919], [1.573, 2.724, 2.919], [3.145, 5.448, 2.919], [-4.72, 2.724, 4.819], [-3.148, 5.45, 4.825], [-1.571, 2.723, 4.819], [-0.004, 5.446, 4.819], [-0.002, -0.002, 4.825], [1.571, 2.727, 4.819], [3.146, 5.448, 4.825], [-6.292, 3.636, 5.375], [3.139, 3.632, 5.388], [-3.144, 3.63, 5.375], [-1.572, 6.352, 5.388], [-1.571, 0.912, 5.388], [-0.002, 3.632, 5.389], [1.568, 6.355, 5.375], [-6.302, 3.638, 7.34], [1.568, 6.345, 7.34], [-3.139, 3.636, 7.34], [-0.003, 3.632, 7.365], [-1.565, 0.92, 7.37], [-1.57, 6.34, 7.37], [3.126, 3.635, 7.37], [-4.721, 2.724, 7.963], [3.144, 5.462, 7.984], [-1.564, 8.163, 7.984], [-3.162, 5.442, 7.984], [-1.576, 2.744, 8.03], [1.553, 2.713, 8.029], [0.014, 5.438, 8.03], [-4.722, 2.723, 9.826], [-1.565, 8.11, 9.887], [3.188, 5.489, 9.887], [-3.209, 5.467, 9.887], [1.564, 2.688, 9.948], [0.028, 5.462, 9.949], [-1.606, 2.745, 9.949], [3.115, 3.66, 10.453], [-1.54, 0.916, 10.453], [-1.589, 6.319, 10.452], [1.603, 6.376, 10.565], [-6.295, 3.592, 10.565], [-3.185, 3.651, 10.564], [-0.004, 3.631, 10.694], [-1.773, 5.002, 12.465], [-0.301, 1.426, 12.459], [2.051, 4.479, 12.457], [-4.726, 2.727, 12.563], [-3.982, 5.097, 16.304], [0.009, 3.724, 16.282], [-0.767, 7.694, 16.327], [3.152, 6.445, 16.274], [-4.701, 2.738, 19.837], [-0.764, 1.421, 19.784], [-1.617, 5.485, 19.904], [2.342, 4.142, 19.748], [0.83, 5.794, 23.334], [4.363, 4.892, 23.722], [-2.262, 3.008, 23.355], [1.348, 2.148, 23.61]]}}], "notes_on_the_results": {"notes": ["the relaxation of cell 2 stopped before it had settled, so those values aren't a fully relaxed interface's", "in all of its cells the two crystals have mixed, so the interface isn't abrupt: the barrier there is that of the mixed layer found, and not of the contact's own crystal and face, and the interface energy includes the heat of that reaction, as far as this thin cell and short search let it go", "the search could add or remove atoms at the chemical potentials given, as if from a reservoir, and the interface energy includes what that gained; had the two crystals been their only source, with pure elements left over or the alloy's proportions shifted, the same cells would give 0.62 J/m², or less if those elements reacted in turn"]}, "run_times": ["structure search with the learned potential PET-MAD, 2 runs (136 to 138 atoms): 420 to 685 s each on 16 vCPUs (AMD EPYC, Intel Xeon).", "r²SCAN relaxation in our DFT code, 2 runs (136 to 138 atoms): 218 to 509 s each on 16 vCPUs (AMD EPYC).", "r²SCAN single point in our DFT code (138 atoms): 438 s on 16 vCPUs (AMD EPYC).", "r²SCAN single point in our DFT code (136 atoms): 114 s on 16 vCPUs (AMD EPYC)."]}